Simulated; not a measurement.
{"formula": "BaGdAuTe3", "space_group": "Cmcm", "property": "electric field gradients and quadrupole couplings", "method": {"name": "r²SCAN+rVV10", "program": "dft", "known_error": "These runs use the DFT code's usual PAW data, as the ground state did."}, "notes": ["The gradients are for atoms at rest. Vzz is the tensor's principal value of largest size. A coupling is the size of eQVzz/h, for the isotope's tabulated quadrupole moment Q (Stone, IAEA, INDC(NDS)-0833, 2021). A site's number counts its element's sites in the structure's order.", "Spin–orbit coupling is left out, which can move the gradients at and beside Gd, Au and Te. In our tests it moved some heavy elements' by next to nothing, and Bi's in Bi₂Se₃ by over half.", "The gradient at Gd is less sure than the known error says: in our tests on three metals, Gd's was 0.4 to 1.6 times the measured one.", "The gradients are those of the magnetic state, whose order, uneven filling of the orbitals or slight distortion can give a site a gradient or an asymmetry that the structure's symmetry forbids. Where it makes a site's atoms differ, the largest is given. An NQR line leaves out the hyperfine field of that order, which would split it.", "The remaining notes are on the crystal's structure and ground state.", "Without spin–orbit coupling, a narrow gap in r²SCAN+rVV10 of a compound of Sb, Te, Hg or Tl can be too wide as well as too narrow.", "With spin–orbit coupling a gap in r²SCAN+rVV10 is usually too narrow, so it needn't be nearer the real one than the gap without.", "r²SCAN+rVV10 can choose the wrong magnetic order, or give one to a crystal that really has none."], "caution": "Some of these results are doubtful; see the notes after them.", "values": {"sites": {"Ba": {"Vzz_1e21_V_per_m2": -2.1, "asymmetry": 0.09, "isotope": "137Ba", "quadrupole_coupling_size_MHz": 12.0, "highest_NQR_line_MHz": 6.0}, "Gd": {"Vzz_1e21_V_per_m2": -4.3, "asymmetry": 0.93, "isotope": "155Gd", "quadrupole_coupling_size_MHz": 132, "highest_NQR_line_MHz": 74.9}, "Au": {"Vzz_1e21_V_per_m2": -4.84, "asymmetry": 0.95, "Vzz_axis": "along c", "isotope": "197Au", "quadrupole_coupling_size_MHz": 64.0, "highest_NQR_line_MHz": 36.5}, "Te1": {"Vzz_1e21_V_per_m2": -19.9, "asymmetry": 0.54}, "Te2": {"Vzz_1e21_V_per_m2": 26.2, "asymmetry": 0.1}}}, "structure": {"cell": {"a": 4.47, "b": 14.958, "c": 11.448}, "sites": [["Ba", "4c", 0, 0.2431, 0.25], ["Gd", "4a", 0, 0, 0], ["Au", "4c", 0, 0.5352, 0.25], ["Te", "4c", 0, 0.9209, 0.25], ["Te", "8f", 0, 0.359, 0.5527]], "relaxed_in": "r²SCAN+rVV10", "starting_structure": "a calculated one from the Open Quantum Materials Database"}, "ground_state": {"method": "r²SCAN+rVV10", "program": "dft", "energy_above_hull_meV_per_atom": 0, "magnetic_order": "antiferromagnetic", "kind_of_order_is_decided_in_this_method": false}, "notes_on_the_results": {"notes": ["By Löwdin's projections in the DFT code, Au's d orbitals hold 9.76 electrons, and dxy + dx²−y² − (dxz + dyz)/2 − dz² is +0.01, with z along the axis of Vzz. These counts move charge from anions to cations, so they compare only between sites with like neighbours, and to about 0.03 electron. A positive imbalance makes Vzz more positive, but uneven p orbitals, which aren't counted, often outweigh it.", "The gradient at Au is less sure than the known error says. Those of linear gold(I) were 11 to 38% too small, and those of square-planar gold(III) up to 1.9 mm/s off, most of all where the measured one is near zero.", "Where the asymmetry is near 1, Vzz's sign and axis say little.", "The remaining notes are on the crystal's structure and ground state.", "The magnetic order is undecided, since the lowest states are too close to rank with confidence.", "The gap depends on the order: in r²SCAN+rVV10 and on the same k-points, another state, with a net moment of 7.0 μB per formula unit, has a gap that is 0.20 eV narrower."]}, "run_times": {"this_property": ["r²SCAN+rVV10 single point with electric field gradients (12 atoms, 120 k-points, spin-polarised): 5.4 min on 4 vCPUs (Intel Xeon).", "r²SCAN+rVV10 single point (12 atoms, 120 k-points, spin-polarised): 3.2 min on 16 vCPUs (Intel Xeon).", "Together these used 72 vCPU-minutes."]}}